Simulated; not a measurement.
{"material": "amorphous Si₆₅Al₃₅ oxynitride with 22% N", "family": "silicate glasses and oxynitrides", "design": {"base": "Si", "second": "Al", "second_percent": 35, "third": null, "third_percent": 0, "fourth": null, "fourth_percent": 0, "nitrogen": 22}, "nominal_atomic_percent": {"Al": 13.24, "N": 13.68, "O": 48.5, "Si": 24.58}, "method": "One cell of this glass, which learned potentials quenched from the melt and DFT then relaxed. One cell's values scatter about the glass's. Springs kept the hot anions from pairing. So fast a quench leaves more disorder than a real glass has, and the composition may really crystallise or unmix. VASP then calculated the cells in r²SCAN+rVV10 at one k-point, without spin. A cell counts as relaxed if no force is over 0.15 eV/Å. A learned potential proposes how the ions follow a strain or a field, and directions in which it slides are pinned. That can leave one cell's modulus a fifth too high. The moduli are Voigt's averages, an upper bound. Neighbours are counted within 1.32 times the cation's usual distance to its three nearest anions, and their means are over the cations. The mean bond length averages each kind of bond's median. The formation energy is from the elements' crystals and molecules, whose runs had their own cutoff and k-meshes, with no correction. The electrons' responses are plain r²SCAN's. The spectrum is of independent electrons on a finer mesh, with the empty bands raised by HSE06's shift. Tauc's line is fitted where α is 30,000 to 200,000 per cm, and no gap is given where it ends well below the cells' lowest transitions. The index is at 633 nm, from ε∞ in a finite field, with that spectrum's dispersion.", "check_against_measurements": {"summary": "Against measurements on dense films and bulk glasses of oxides and oxynitrides, this method's mean error, and its root-mean-square error in a change, were: density 1% low and 5% (45 cases); Young's modulus 18% low and 21% (29 cases); index 1% high and 3% (34 cases); dielectric constant κ 3% low and 37% (76 cases); Tauc gap 13% low and 23% (31 cases, and 1 with no value). Over amorphous materials of all sorts, they were 1% high and 2% for 50 bond lengths, and 1% high and 13% for 53 coordination numbers. No formation energy or thermal conductivity was compared.", "properties": {"density": {"bar": "met", "least_change_taken_as_resolved": "12%"}, "Young's modulus": {"bar": "missed, with an error in a change of 21% (23% among films), against a bar of 11% and 64% for predicting no change", "least_change_taken_as_resolved": "26%"}, "refractive index": {"bar": "missed, with an error in a change of 4.1% among films, against a bar of 3.5% and 19% for predicting no change", "least_change_taken_as_resolved": "7%"}, "dielectric constant κ": {"bar": "missed, with an error in a change of 37% (45% among films), against a bar of 15% and 90% for predicting no change", "least_change_taken_as_resolved": "45%"}, "Tauc gap": {"bar": "missed, with an error in a change of 23%, against a bar of 9% and 39% for predicting no change", "least_change_taken_as_resolved": "26%"}, "mean bond length": {"bar": "missed, with an error in a change of 2.7% among films, against a bar of 2% and 22% for predicting no change", "least_change_taken_as_resolved": "4%"}, "mean coordination number": {"bar": "missed, with an error in a change of 13% (15% among films), against a bar of 10% and 69% for predicting no change", "least_change_taken_as_resolved": "17%"}}}, "atoms_in_the_cell": {"Al": 13, "N": 13, "O": 48, "Si": 24}, "density_g_per_cm3": 2.776, "youngs_modulus_gpa": 149.964, "mean_coordination": 4.189, "mean_bond_length_angstrom": 1.729, "formation_energy_ev_per_atom": -2.565, "bulk_modulus_gpa": 100.597, "shear_modulus_gpa": 59.912, "failures": [], "structure_from_the_learned_potential": {"cubic_cell_side_angstrom": 10.572, "positions_angstrom": {"Al": [[7.456, 7.593, 8.107], [8.129, 7.682, 0.552], [6.497, 2.792, 1.124], [2.021, 10.456, 7.263], [2.561, 4.867, 3.116], [5.527, 1.23, 4.119], [1.111, 0.953, 9.216], [5.13, 9.674, 6.557], [1.939, 5.245, 6.192], [3.838, 2.017, 1.891], [3.716, 10.05, 10.267], [2.477, 3.23, 7.66], [6.16, 7.048, 4.844]], "N": [[9.242, 8.325, 7.937], [2.683, 3.733, 9.498], [8.035, 2.508, 10.519], [8.228, 6.237, 7.079], [8.103, 0.333, 8.747], [0.451, 2.083, 10.417], [9.693, 10.272, 3.917], [1.735, 0.316, 5.477], [6.117, 5.206, 5.618], [0.952, 3.911, 6.869], [7.763, 8.241, 4.626], [2.27, 3.202, 1.675], [6.745, 6.551, 0.772]], "O": [[9.214, 0.524, 1.251], [9.597, 6.931, 0.193], [2.729, 6.167, 1.936], [2.294, 10.191, 9.317], [3.624, 1.55, 3.646], [5.49, 0.639, 7.323], [0.216, 6.63, 6.099], [5.689, 1.754, 2.414], [6.144, 6.623, 8.65], [10.447, 7.525, 3.692], [2.015, 8.319, 5.382], [6.662, 4.198, 2.112], [9.934, 2.953, 2.043], [4.192, 6.782, 10.309], [7.027, 2.765, 7.848], [5.749, 6.556, 3.253], [3.455, 4.158, 6.277], [4.535, 2.887, 8.147], [4.785, 2.464, 0.326], [6.998, 0.352, 4.48], [0.724, 9.606, 1.651], [0.009, 5.998, 8.525], [6.436, 9.034, 7.64], [8.777, 10.341, 6.272], [2.176, 1.54, 7.883], [3.129, 0.475, 1.134], [2.838, 6.529, 7.084], [10.149, 1.929, 5.496], [4.118, 4.3, 3.796], [2.072, 6.028, 4.53], [1.595, 7.076, 10.267], [5.434, 2.608, 5.581], [0.234, 10.518, 7.98], [8.786, 8.627, 2.063], [0.503, 4.75, 0.225], [3.439, 9.267, 7.196], [2.781, 9.63, 3.323], [8.744, 3.901, 5.939], [4.841, 7.932, 5.736], [3.141, 8.69, 0.905], [8.283, 6.163, 2.926], [5.371, 10.254, 9.861], [1.112, 4.001, 3.787], [5.456, 4.57, 9.988], [0.962, 1.333, 3.238], [7.444, 8.647, 9.846], [4.527, 10.485, 5.056], [9.519, 2.519, 8.039]], "Si": [[4.757, 4.18, 5.249], [8.812, 7.58, 3.456], [5.682, 6.186, 10.09], [3.032, 0.233, 4.425], [9.264, 9.977, 7.762], [5.662, 2.183, 7.216], [4.321, 3.479, 9.688], [0.867, 2.879, 2.705], [10.086, 3.13, 6.601], [2.305, 9.783, 1.829], [0.992, 7.213, 4.792], [0.252, 6.19, 10.108], [0.305, 0.785, 4.659], [8.174, 2.062, 8.843], [2.895, 7.022, 0.621], [9.792, 6.835, 7.401], [8.214, 9.938, 4.821], [9.812, 9.991, 2.236], [7.614, 4.947, 6.314], [1.508, 3.477, 0.116], [3.269, 7.844, 6.349], [6.772, 5.78, 2.267], [6.735, 9.903, 9.077], [9.529, 2.067, 0.728]]}}, "structure_relaxed_by_dft": {"cubic_cell_side_angstrom": 10.572, "positions_angstrom": {"Al": [[7.457, 7.598, 8.1], [8.13, 7.694, 0.547], [6.496, 2.78, 1.131], [2.03, 10.452, 7.28], [2.558, 4.857, 3.109], [5.516, 1.228, 4.121], [1.12, 0.958, 9.218], [5.131, 9.678, 6.558], [1.937, 5.249, 6.189], [3.834, 2.019, 1.894], [3.718, 10.05, 10.271], [2.49, 3.239, 7.667], [6.159, 7.058, 4.831]], "N": [[9.244, 8.328, 7.954], [2.681, 3.743, 9.508], [8.036, 2.515, 10.52], [8.23, 6.257, 7.045], [8.098, 0.34, 8.741], [0.453, 2.091, 10.418], [9.681, 10.28, 3.911], [1.725, 0.297, 5.486], [6.121, 5.207, 5.599], [0.96, 3.916, 6.875], [7.753, 8.247, 4.614], [2.269, 3.205, 1.686], [6.756, 6.545, 0.764]], "O": [[9.219, 0.519, 1.235], [9.604, 6.95, 0.202], [2.723, 6.166, 1.936], [2.305, 10.194, 9.304], [3.622, 1.545, 3.648], [5.494, 0.64, 7.333], [0.236, 6.626, 6.11], [5.685, 1.749, 2.416], [6.155, 6.615, 8.639], [10.439, 7.523, 3.701], [2.029, 8.312, 5.366], [6.66, 4.189, 2.114], [9.932, 2.942, 2.054], [4.198, 6.78, 10.308], [7.013, 2.771, 7.865], [5.748, 6.556, 3.243], [3.456, 4.164, 6.272], [4.519, 2.891, 8.142], [4.781, 2.458, 0.327], [6.982, 0.356, 4.512], [0.722, 9.59, 1.66], [10.556, 5.988, 8.533], [6.438, 9.035, 7.628], [8.802, 10.324, 6.267], [2.173, 1.551, 7.876], [3.125, 0.477, 1.134], [2.836, 6.528, 7.086], [10.15, 1.928, 5.501], [4.115, 4.293, 3.788], [2.077, 6.02, 4.524], [1.599, 7.064, 10.258], [5.433, 2.61, 5.582], [0.234, 10.528, 7.99], [8.781, 8.63, 2.063], [0.493, 4.751, 0.238], [3.443, 9.262, 7.198], [2.798, 9.623, 3.318], [8.752, 3.9, 5.935], [4.842, 7.932, 5.726], [3.134, 8.687, 0.897], [8.287, 6.156, 2.924], [5.369, 10.257, 9.86], [1.106, 4.001, 3.795], [5.459, 4.565, 9.99], [0.969, 1.325, 3.245], [7.442, 8.651, 9.839], [4.518, 10.492, 5.072], [9.517, 2.522, 8.037]], "Si": [[4.758, 4.185, 5.243], [8.806, 7.579, 3.454], [5.69, 6.182, 10.083], [3.024, 0.228, 4.43], [9.266, 9.983, 7.772], [5.655, 2.188, 7.216], [4.318, 3.48, 9.693], [0.865, 2.873, 2.716], [10.095, 3.131, 6.603], [2.304, 9.782, 1.831], [0.996, 7.207, 4.788], [0.244, 6.187, 10.113], [0.302, 0.778, 4.668], [8.174, 2.071, 8.843], [2.898, 7.018, 0.617], [9.791, 6.843, 7.403], [8.205, 9.94, 4.822], [9.807, 9.991, 2.234], [7.624, 4.959, 6.288], [1.505, 3.481, 0.126], [3.276, 7.842, 6.345], [6.775, 5.773, 2.263], [6.732, 9.908, 9.069], [9.531, 2.069, 0.727]]}}, "run_times": ["melt and quench on the learned potential PET-MAD-S 1.6 (with VASP's single points, to correct its pressure), 6 runs (98 to 103 atoms): 2,656 to 6,568 s each on 4 vCPUs (AMD EPYC, Intel Xeon).", "r²SCAN+rVV10 relaxation in VASP, 6 runs (98 to 103 atoms): 191 to 357 s each on 16 vCPUs (AMD EPYC, Intel Xeon).", "r²SCAN response to a field in VASP, 4 runs (98 to 103 atoms): 632 to 1,000 s each on 16 vCPUs (AMD EPYC, Intel Xeon).", "r²SCAN+rVV10 force constants in VASP, 4 runs (98 to 103 atoms): 427 to 873 s each on 16 vCPUs (AMD EPYC).", "r²SCAN+rVV10 elastic constants in VASP, 6 runs (98 to 103 atoms): 552 to 1,235 s each on 16 vCPUs (AMD EPYC).", "HSE06 levels in VASP, 4 runs (98 to 103 atoms): 87 to 157 s each on 16 vCPUs (AMD EPYC).", "r²SCAN optical spectrum in VASP, 4 runs (98 to 103 atoms): 523 to 913 s each on 16 vCPUs (AMD EPYC).", "r²SCAN response to a field in VASP (again, by damped steps, as the Born charges had missed their sum rule) (103 atoms): 2,005 s on 16 vCPUs (AMD EPYC)."]}